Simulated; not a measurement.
{"formula": "CuGaO2", "space_group": "R-3m", "property": "electronic permittivity and Born charges", "method": {"name": "HSE06 perturbation theory, with the ions held, on the structure from r²SCAN", "program": "dft", "known_error": "In our tests of HSE06 on 19 crystals without moments, the electronic permittivity was typically 2% from the measured one, and at worst 35% too low."}, "notes": ["The indices and the reflectance, at normal incidence, hold well below the gap and above the vibrations, and the polarisability is by Clausius and Mossotti's relation. A single permittivity is a mean over directions, and the single index and the reflectance follow from the mean electronic permittivity. The principal indices are listed lowest first, and the birefringence is their spread.", "Tensors have x along a and y in the plane of a and b, and a Born tensor is that of the atom at its site's listed position, with a row for each direction of the field.", "The structure's stability wasn't tested in HSE06.", "The remaining notes are on the crystal's structure and ground state.", "r²SCAN puts Cu's and Ag's filled d levels too high, so such a compound's gap is typically 0.8 to 1.5 eV too narrow, and can close."], "caution": "Some of these results are doubtful; see the notes after them.", "values": {"electronic_permittivity": 4.75, "refractive_index": 2.18, "principal_refractive_indices": [2.019, 2.257, 2.257], "birefringence": 0.238, "reflectance_below_the_gap": 0.138, "electronic_polarisability_Å3_per_formula_unit": 5.78, "electronic_permittivity_tensor": [[5.09, 0, 0], [0, 5.09, 0], [0, 0, 4.08]], "born_charges_e": [{"site": "Cu", "mean": 0.98, "tensor": [[0.68, 0, 0], [0, 0.68, 0], [0, 0, 1.56]]}, {"site": "Ga", "mean": 3.21, "tensor": [[3.44, 0, 0], [0, 3.44, 0], [0, 0, 2.74]]}, {"site": "O", "mean": -2.09, "tensor": [[-2.06, 0, 0], [0, -2.06, 0], [0, 0, -2.15]]}]}, "structure": {"cell": {"a": 2.966, "c": 17.148}, "sites": [["Cu", "3a", 0, 0, 0], ["Ga", "3b", 0, 0, 0.5], ["O", "6c", 0, 0, 0.1079]], "relaxed_in": "r²SCAN", "starting_structure": "a calculated one from the Materials Project"}, "ground_state": {"method": "r²SCAN", "program": "dft", "energy_above_hull_meV_per_atom": 0, "magnetic_order": "none"}, "notes_on_the_results": {"notes": ["Where the gap without exact exchange is narrow or closed, as it is here, HSE06's electronic permittivity can be far off."]}, "run_times": {"this_property": ["HSE06 single point (4 atoms, 100 k-points): 10 s on 16 vCPUs (Intel Xeon).", "HSE06 DFPT permittivity and Born charges with their ground state (4 atoms, 100 k-points, 240-point k-mesh for the field's response in a reduced basis, 4×4×4 k-mesh for the exact exchange in that response): 10 min on 16 vCPUs (Intel Xeon).", "Together these used 2.8 vCPU-hours."]}}